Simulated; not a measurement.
{"material": "β-Al₁.₂₅Ga₀.₇₅O₃/β-Ga₂O₃ on β-Al₁.₅In₀.₂₅Ga₀.₂₅O₃(001)", "family": "junctions of β-Ga₂O₃'s alloys", "design": {"substrate": "beta-Al1.5In0.25Ga0.25O3", "face": "001", "first": "beta-Al1.25Ga0.75O3", "second": "beta-Ga2O3"}, "junction": "β-Al₁.₂₅Ga₀.₇₅O₃/β-Ga₂O₃ on β-Al₁.₅In₀.₂₅Ga₀.₂₅O₃(001)", "structure": "β-gallia", "substrate": "β-Al₁.₅In₀.₂₅Ga₀.₂₅O₃", "face": "(001)", "method": {"program": "dft", "version": "0.2.0 for most permittivities and relaxations of superlattices", "settings": "PAW at 520 eV. Each layer is relaxed in r²SCAN as a strained bulk crystal. Its band edges are those of a dielectric-dependent hybrid, which is PBE0 with its share of exact exchange set once to the inverse of the layer's electronic permittivity in r²SCAN. r²SCAN adds the shifts from a finer k-mesh and from spin–orbit coupling. The potentials at the atoms of an r²SCAN superlattice line up the two layers, whose middles are held while the interfaces relax, and the barriers are the mean of its two interfaces'."}, "check_against_measurements": {"summary": "The barrier for electrons was compared with 10 measured junctions of β-(Al,Ga)₂O₃ on β-Ga₂O₃ (Bhuiyan et al., 2020, 2021 and 2023; Wakabayashi et al., 2018), each a valence offset from photoemission plus measured gaps, with up to 52% Al, which was rounded to eighths. Its mean error was 0.07 eV in a value and 0.12 eV in a change between two junctions, but nine of the ten come from one laboratory and are uncertain by 0.15 to 0.2 eV, and four are on (100), which isn't offered here since its calculated value depends by up to 0.2 eV on where the alloy's cell is cut. The barrier for holes, on which the type of alignment rests, failed its check, and the face's effect, alloys with In or more Al, other substrates and the gaps are unchecked.", "properties": {"barrier for electrons": {"bar": "met", "least_change_taken_as_resolved": "0.2 eV"}}, "failed": {"barrier for holes": "an error in a change of 0.133 eV, against a bar of 0.06 and 0.125 for predicting no change"}}, "warnings": "An alloy is one small ordered cell, the interfaces are undoped, and the atoms don't vibrate. Whether a layer could be grown, or would relax its strain, separate or take another structure, is untested.", "definitions": "The barrier for electrons is the second layer's conduction edge less the first's, and that for holes is the first's valence edge less the second's. Of the four methods, the last is the result, and the only one that the check against measurements speaks of. The substrate only sets the lattice in the plane. Strain is positive under tension, against a lattice that in an alloy is interpolated linearly between calculated ones.", "barriers_from_the_first_layer_into_the_second_eV": {"r²SCAN": {"electrons": -1.059, "holes": 0.135}, "HSE06": {"electrons": -1.001, "holes": 0.098}, "dielectric-dependent hybrid": {"electrons": -1.164, "holes": -0.195}, "that hybrid with spin–orbit coupling": {"electrons": -1.164, "holes": -0.195}}, "calculated_alignment": "straddling (type I)", "layers": [{"material": "β-Al₁.₂₅Ga₀.₇₅O₃", "is_an_ordered_model_of_an_alloy": true, "strains_along_the_cell_vectors_in_the_plane_percent": [1.05, 1.05], "principal_strains_in_the_plane_percent": [1.05, 1.05], "strain_along_the_growth_percent": -0.66, "mean_bonds_A": {"Al–O": 1.941, "Al–O in tetrahedra": 1.789, "Ga–O in tetrahedra": 1.843}, "electronic_permittivity_r2scan": 3.26, "share_of_exact_exchange": 0.307, "orbitals_of_the_edges_r2scan": {"valence": {"O 2p": 0.98, "Al 3p": 0.006, "Ga 4p": 0.007}, "conduction": {"O 2s": 0.307, "O 2p": 0.063, "Al 3s": 0.24, "Ga 4s": 0.379, "Ga 4p": 0.006}}, "gap_eV": {"r²SCAN": 4.086, "HSE06": 5.223, "dielectric-dependent hybrid": 6.567, "that hybrid with spin–orbit coupling": 6.568}, "structure_before_relaxing_A": {"symbols": ["O", "O", "O", "O", "O", "O", "O", "O", "O", "O", "O", "O", "Al", "Al", "Al", "Al", "Al", "Ga", "Ga", "Ga"], "cell": [[12.101, 0.0, 0.0], [0.0, 2.989, 0.0], [-1.364008, 0.0, 5.487464]], "positions": [[1.846624, 0.0, 0.603621], [7.897124, 1.4945, 0.603621], [5.651546, 0.0, 1.410278], [11.702046, 1.4945, 1.410278], [9.411455, 0.0, 2.398022], [3.360955, 1.4945, 2.398022], [1.325536, 0.0, 3.089442], [7.376036, 1.4945, 3.089442], [5.085446, 0.0, 4.077186], [-0.965054, 1.4945, 4.077186], [8.890368, 0.0, 4.883843], [2.839868, 1.4945, 4.883843], [7.558361, 0.0, 1.723064], [1.507861, 1.4945, 1.723064], [3.17863, 0.0, 3.7644], [9.22913, 1.4945, 3.7644], [10.732288, 0.0, 1.12493], [4.681788, 1.4945, 1.12493], [0.004703, 0.0, 4.362534], [6.055203, 1.4945, 4.362534]]}, "structure_after_relaxing_A": {"symbols": ["O", "O", "O", "O", "O", "O", "O", "O", "O", "O", "O", "O", "Al", "Al", "Al", "Al", "Al", "Ga", "Ga", "Ga"], "cell": [[12.101, 0.0, 0.0], [0.0, 2.989, 0.0], [-1.411261, 0.0, 5.485391]], "positions": [[1.769377, -0.0, 0.646096], [7.865508, 1.4945, 0.630603], [5.719893, 0.0, 1.43609], [11.676758, 1.4945, 1.411921], [9.402047, 0.0, 2.363934], [3.2921, 1.4945, 2.389891], [1.314554, 0.0, 3.082713], [7.411661, 1.4945, 3.098907], [4.98182, -0.0, 4.046291], [-1.055657, 1.4945, 4.048568], [8.931623, 0.0, 4.896608], [2.822321, 1.4945, 4.848276], [7.573615, 0.0, 1.737747], [1.44606, 1.4945, 1.739449], [3.140346, 0.0, 3.735799], [9.215309, 1.4945, 3.765406], [10.740376, -0.0, 1.136455], [4.687158, 1.4945, 1.136388], [-0.048003, -0.0, 4.357627], [6.010525, 1.4945, 4.345137]]}}, {"material": "β-Ga₂O₃", "is_an_ordered_model_of_an_alloy": false, "strains_along_the_cell_vectors_in_the_plane_percent": [-1.25, -1.65], "principal_strains_in_the_plane_percent": [-1.65, -1.25], "strain_along_the_growth_percent": 0.93, "mean_bonds_A": {"Ga–O": 1.984, "Ga–O in tetrahedra": 1.837}, "electronic_permittivity_r2scan": 3.76, "share_of_exact_exchange": 0.266, "orbitals_of_the_edges_r2scan": {"valence": {"O 2p": 0.986, "Ga 3d": 0.007}, "conduction": {"O 2s": 0.322, "O 2p": 0.009, "Ga 4s": 0.651, "Ga 4p": 0.017}}, "gap_eV": {"r²SCAN": 3.162, "HSE06": 4.321, "dielectric-dependent hybrid": 5.208, "that hybrid with spin–orbit coupling": 5.209}, "structure_before_relaxing_A": {"symbols": ["O", "O", "O", "O", "O", "O", "O", "O", "O", "O", "O", "O", "Ga", "Ga", "Ga", "Ga", "Ga", "Ga", "Ga", "Ga"], "cell": [[12.101, 0.0, 0.0], [0.0, 2.989, 0.0], [-1.398806, 0.0, 5.690631]], "positions": [[1.842796, 0.0, 0.625969], [7.893296, 1.4945, 0.625969], [5.642603, 0.0, 1.462492], [11.693103, 1.4945, 1.462492], [9.396249, 0.0, 2.486806], [3.345749, 1.4945, 2.486806], [1.305945, 0.0, 3.203825], [7.356445, 1.4945, 3.203825], [5.059591, 0.0, 4.228139], [-0.990909, 1.4945, 4.228139], [8.859397, 0.0, 5.064662], [2.808897, 1.4945, 5.064662], [7.547435, 0.0, 1.786858], [1.496935, 1.4945, 1.786858], [3.154759, 0.0, 3.903773], [9.205259, 1.4945, 3.903773], [10.725155, 0.0, 1.166579], [4.674655, 1.4945, 1.166579], [-0.022961, 0.0, 4.524052], [6.027539, 1.4945, 4.524052]]}, "structure_after_relaxing_A": {"symbols": ["O", "O", "O", "O", "O", "O", "O", "O", "O", "O", "O", "O", "Ga", "Ga", "Ga", "Ga", "Ga", "Ga", "Ga", "Ga"], "cell": [[12.101, 0.0, 0.0], [0.0, 2.989, 0.0], [-1.380863, 0.0, 5.693606]], "positions": [[1.875736, 0.0, 0.631662], [7.926236, 1.4945, 0.631662], [5.644287, -0.0, 1.440172], [11.694787, 1.4945, 1.440172], [9.410549, 0.0, 2.496563], [3.360049, 1.4945, 2.496563], [1.309588, -0.0, 3.197043], [7.360088, 1.4945, 3.197043], [5.07585, 0.0, 4.253434], [-0.97465, 1.4945, 4.253434], [8.844401, -0.0, 5.061944], [2.793901, 1.4945, 5.061944], [7.530381, -0.0, 1.800768], [1.479881, 1.4945, 1.800768], [3.189756, -0.0, 3.892838], [9.240256, 1.4945, 3.892838], [10.686924, -0.0, 1.141797], [4.636424, 1.4945, 1.141797], [0.033213, 0.0, 4.551809], [6.083713, 1.4945, 4.551809]]}}], "superlattice": {"thicknesses_A": {"β-Al₁.₂₅Ga₀.₇₅O₃": 13.7, "β-Ga₂O₃": 14.2}, "atoms_held": [1, 4, 7, 10, 13, 16, 19, 21, 23, 25, 26, 28, 31, 34, 37, 39, 41, 44, 46, 48, 51, 53, 54, 56, 58, 60, 63, 66, 69, 72, 75, 78, 80, 82, 85, 88, 91, 93, 95, 98], "structure_before_relaxing_A": {"symbols": ["O", "O", "O", "O", "O", "O", "O", "O", "O", "O", "O", "O", "O", "O", "O", "O", "O", "O", "O", "O", "O", "O", "O", "O", "O", "O", "O", "O", "O", "O", "Al", "Al", "Al", "Al", "Al", "Al", "Al", "Al", "Al", "Al", "Al", "Al", "Al", "Ga", "Ga", "Ga", "Ga", "Ga", "Ga", "Ga", "O", "O", "O", "O", "O", "O", "O", "O", "O", "O", "O", "O", "O", "O", "O", "O", "O", "O", "O", "O", "O", "O", "O", "O", "O", "O", "O", "O", "O", "O", "Ga", "Ga", "Ga", "Ga", "Ga", "Ga", "Ga", "Ga", "Ga", "Ga", "Ga", "Ga", "Ga", "Ga", "Ga", "Ga", "Ga", "Ga", "Ga", "Ga"], "cell": [[12.101, 0.0, 0.0], [0.0, 2.989, 0.0], [5.12069, 0.0, 27.947492]], "positions": [[1.769377, 0.0, 0.646096], [12.459116, 0.0, 6.131487], [11.047855, 0.0, 11.616878], [7.865508, 1.4945, 0.630603], [6.454247, 1.4945, 6.115994], [5.042986, 1.4945, 11.601385], [5.719893, 0.0, 1.43609], [4.308632, 0.0, 6.921481], [2.897371, 0.0, 12.406872], [11.676758, 1.4945, 1.411921], [10.265497, 1.4945, 6.897312], [8.854236, 1.4945, 12.382703], [9.402047, 0.0, 2.363934], [7.990786, 0.0, 7.849325], [6.579525, 0.0, 13.334716], [3.2921, 1.4945, 2.389891], [1.880839, 1.4945, 7.875282], [12.570578, 1.4945, 13.360673], [1.314554, 0.0, 3.082713], [12.004293, 0.0, 8.568104], [7.411661, 1.4945, 3.098907], [6.0004, 1.4945, 8.584298], [4.98182, 0.0, 4.046291], [3.570559, 0.0, 9.531682], [11.045343, 1.4945, 4.048568], [9.634082, 1.4945, 9.533959], [8.931623, 0.0, 4.896608], [7.520362, 0.0, 10.381999], [2.822321, 1.4945, 4.848276], [13.51206, 1.4945, 10.333667], [7.573615, 0.0, 1.737747], [6.162354, 0.0, 7.223138], [4.751093, 0.0, 12.708529], [1.44606, 1.4945, 1.739449], [12.135799, 1.4945, 7.22484], [10.724538, 1.4945, 12.710231], [3.140346, 0.0, 3.735799], [1.729085, 0.0, 9.22119], [9.215309, 1.4945, 3.765406], [7.804048, 1.4945, 9.250797], [10.740376, 0.0, 1.136455], [9.329115, 0.0, 6.621846], [7.917854, 0.0, 12.107237], [4.687158, 1.4945, 1.136388], [3.275897, 1.4945, 6.621779], [13.965636, 1.4945, 12.10717], [12.052997, 0.0, 4.357627], [10.641736, 0.0, 9.843018], [6.010525, 1.4945, 4.345137], [4.599264, 1.4945, 9.830528], [9.758152, 0.0, 17.191942], [8.377289, 0.0, 22.885549], [3.707652, 1.4945, 17.191942], [14.427789, 1.4945, 22.885549], [13.526703, 0.0, 18.000452], [12.14584, 0.0, 23.694058], [7.476203, 1.4945, 18.000452], [6.09534, 1.4945, 23.694058], [5.191965, 0.0, 19.056844], [15.912102, 0.0, 24.75045], [11.242465, 1.4945, 19.056844], [9.861602, 1.4945, 24.75045], [10.572867, 0.0, 14.063718], [9.192004, 0.0, 19.757324], [7.811141, 0.0, 25.45093], [4.522367, 1.4945, 14.063718], [15.242504, 1.4945, 19.757324], [13.861641, 1.4945, 25.45093], [14.339129, 0.0, 15.120108], [12.958266, 0.0, 20.813714], [11.577403, 0.0, 26.507321], [8.288629, 1.4945, 15.120108], [6.907766, 1.4945, 20.813714], [5.526903, 1.4945, 26.507321], [6.00668, 0.0, 15.928618], [4.625817, 0.0, 21.622224], [15.345954, 0.0, 27.31583], [12.05718, 1.4945, 15.928618], [10.676317, 1.4945, 21.622224], [9.295454, 1.4945, 27.31583], [15.412797, 0.0, 18.361048], [14.031934, 0.0, 24.054654], [9.362297, 1.4945, 18.361048], [7.981434, 1.4945, 24.054654], [12.453035, 0.0, 14.759512], [11.072172, 0.0, 20.453118], [9.691309, 0.0, 26.146724], [6.402535, 1.4945, 14.759512], [5.021672, 1.4945, 20.453118], [15.741809, 1.4945, 26.146724], [6.46834, 0.0, 17.702078], [5.087477, 0.0, 23.395684], [12.51884, 1.4945, 17.702078], [11.137977, 1.4945, 23.395684], [9.296492, 0.0, 15.418484], [7.915629, 0.0, 21.11209], [6.534766, 0.0, 26.805696], [3.245992, 1.4945, 15.418484], [13.966129, 1.4945, 21.11209], [12.585266, 1.4945, 26.805696]]}, "structure_after_relaxing_A": {"symbols": ["O", "O", "O", "O", "O", "O", "O", "O", "O", "O", "O", "O", "O", "O", "O", "O", "O", "O", "O", "O", "O", "O", "O", "O", "O", "O", "O", "O", "O", "O", "Al", "Al", "Al", "Al", "Al", "Al", "Al", "Al", "Al", "Al", "Al", "Al", "Al", "Ga", "Ga", "Ga", "Ga", "Ga", "Ga", "Ga", "O", "O", "O", "O", "O", "O", "O", "O", "O", "O", "O", "O", "O", "O", "O", "O", "O", "O", "O", "O", "O", "O", "O", "O", "O", "O", "O", "O", "O", "O", "Ga", "Ga", "Ga", "Ga", "Ga", "Ga", "Ga", "Ga", "Ga", "Ga", "Ga", "Ga", "Ga", "Ga", "Ga", "Ga", "Ga", "Ga", "Ga", "Ga"], "cell": [[12.101, 0.0, 0.0], [0.0, 2.989, 0.0], [5.12069, 0.0, 27.947492]], "positions": [[1.76612, 0.0, 0.627806], [12.459116, 0.0, 6.131487], [11.034262, -0.0, 11.629525], [7.870636, 1.4945, 0.630479], [6.454247, 1.4945, 6.115994], [5.024495, 1.4945, 11.602176], [5.720412, 0.0, 1.420104], [4.308632, 0.0, 6.921481], [2.874521, -0.0, 12.41909], [11.675187, 1.4945, 1.399904], [10.265497, 1.4945, 6.897312], [8.842873, 1.4945, 12.401072], [9.401802, -0.0, 2.369723], [7.990786, 0.0, 7.849325], [6.579306, 0.0, 13.309792], [3.290648, 1.4945, 2.386141], [1.880839, 1.4945, 7.875282], [12.568933, 1.4945, 13.359107], [1.311708, 0.0, 3.074303], [12.004293, 0.0, 8.568104], [7.409101, 1.4945, 3.09623], [6.0004, 1.4945, 8.584298], [4.981774, 0.0, 4.040964], [3.570559, 0.0, 9.531682], [11.045553, 1.4945, 4.046484], [9.634082, 1.4945, 9.533959], [8.931623, 0.0, 4.896608], [7.522964, 0.0, 10.380674], [2.822321, 1.4945, 4.848276], [13.508498, 1.4945, 10.332047], [7.574878, 0.0, 1.732682], [6.162354, 0.0, 7.223138], [4.723222, -0.0, 12.709979], [1.446536, 1.4945, 1.721407], [12.135799, 1.4945, 7.22484], [10.708168, 1.4945, 12.732144], [3.137081, 0.0, 3.731832], [1.729085, 0.0, 9.22119], [9.213966, 1.4945, 3.765366], [7.804048, 1.4945, 9.250797], [10.737368, -0.0, 1.142602], [9.329115, 0.0, 6.621846], [7.925357, 0.0, 12.102613], [4.685445, 1.4945, 1.133297], [3.275897, 1.4945, 6.621779], [13.958275, 1.4945, 12.106035], [12.052997, 0.0, 4.357627], [10.643889, -0.0, 9.849812], [6.010525, 1.4945, 4.345137], [4.598549, 1.4945, 9.829029], [9.765423, -0.0, 17.197402], [8.377289, 0.0, 22.885549], [3.711605, 1.4945, 17.188025], [14.427789, 1.4945, 22.885549], [13.526703, 0.0, 18.000452], [12.151459, 0.0, 23.695032], [7.476203, 1.4945, 18.000452], [6.099633, 1.4945, 23.679248], [5.191965, 0.0, 19.056844], [15.909952, -0.0, 24.755823], [11.242465, 1.4945, 19.056844], [9.858859, 1.4945, 24.74557], [10.553129, -0.0, 14.058739], [9.192004, 0.0, 19.757324], [7.815892, 0.0, 25.448819], [4.544789, 1.4945, 14.048014], [15.242504, 1.4945, 19.757324], [13.873073, 1.4945, 25.473331], [14.339545, -0.0, 15.127414], [12.958266, 0.0, 20.813714], [11.570956, 0.0, 26.483822], [8.284909, 1.4945, 15.142925], [6.907766, 1.4945, 20.813714], [5.532209, 1.4945, 26.457599], [6.013349, 0.0, 15.916895], [4.625817, 0.0, 21.622224], [15.409967, -0.0, 27.378678], [12.050356, 1.4945, 15.931258], [10.676317, 1.4945, 21.622224], [9.301421, 1.4945, 27.319058], [15.412797, 0.0, 18.361048], [14.042981, 0.0, 24.059969], [9.362297, 1.4945, 18.361048], [7.980754, 1.4945, 24.050437], [12.44575, -0.0, 14.764586], [11.072172, 0.0, 20.453118], [9.687608, 0.0, 26.14057], [6.410821, 1.4945, 14.746634], [5.021672, 1.4945, 20.453118], [15.740936, 1.4945, 26.178498], [6.466657, 0.0, 17.697347], [5.087477, 0.0, 23.395684], [12.519244, 1.4945, 17.705251], [11.137977, 1.4945, 23.395684], [9.297324, -0.0, 15.431668], [7.915629, 0.0, 21.11209], [6.52231, 0.0, 26.784131], [3.262715, 1.4945, 15.410108], [13.966129, 1.4945, 21.11209], [12.570758, 1.4945, 26.800106]]}}, "run_times": ["r²SCAN relaxation of a strained layer in the DFT code, 2 runs (20 atoms): 23 to 30 s each on 16 vCPUs (AMD EPYC).", "r²SCAN bands and permittivity of a strained layer in the DFT code, 2 runs (20 atoms): 102 to 169 s each on 16 vCPUs (Intel Xeon).", "r²SCAN, HSE06, dielectric-dependent hybrid and spin–orbit levels of a strained layer in the DFT code, 2 runs (20 atoms): 66 to 121 s each on 16 vCPUs (AMD EPYC, Intel Xeon).", "r²SCAN relaxation of the superlattice (100 atoms): 74 s on 16 vCPUs (AMD EPYC)."]}